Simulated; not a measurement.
{"formula": "NaAc2WO6", "space_group": "R-3", "property": "effective masses", "method": {"name": "r²SCAN+U without spin–orbit coupling or phonons, as the bare bands' conductivity masses, averaged over each edge's carriers at 300 K", "program": "The DFT code and BoltzTraP2 26.3.1"}, "notes": ["A carrier's mass is the harmonic mean over directions.", "The distance to the next band is the least at one k-point, among the states within 0.1 eV of the edge.", "A density-of-states mass is that of one band with both spins which would hold as many carriers.", "Spin–orbit coupling on its heavy atoms can change the masses markedly.", "The moments are held in their order, which a real crystal may have lost at 300 K. Another order, even of nearly the same energy, can halve or double a heavy mass.", "These masses can depend strongly on the U, and with the same U two codes differed by a quarter in one of our tests. Real carriers in such a crystal may hop as small polarons, which are left out.", "Coordinates of k are in the reciprocal axes of the conventional cell.", "The remaining notes are on the crystal's structure and ground state.", "The gap in r²SCAN+U may be too narrow, but a U on Mo or W can also open a gap in a crystal that is really a metal.", "The magnetic orders were compared without spin–orbit coupling, which is strong on W, and can change which is lowest.", "r²SCAN+U can choose the wrong magnetic order, or give one to a crystal that really has none.", "A U can give moments to a compound with one d electron that really has none, as it does the metal SrVO₃, and VO₂, whose ions really pair."], "caution": "Some of these results are doubtful; see the notes after them.", "structure": {"cell": {"a": 5.966, "c": 13.671}, "sites": [["Na", "3a", 0, 0, 0], ["Ac", "6c", 0, 0, 0.2518], ["W", "3b", 0, 0, 0.5], ["O", "18f", 0.0285, 0.4295, 0.2458]], "relaxed_in": "r²SCAN+U (U = 3 eV on W)", "starting_structure": "a calculated one from the Alexandria database"}, "values": {"electron_mass_mₑ": 3.3, "electron_masses_by_direction_mₑ": {"in the ab plane": 3.7, "along c": 2.7}, "electron_density_of_states_mass_mₑ": 4.0, "effective_density_of_conduction_states_at_300_K_per_cm3": 2e+20, "conduction_bottom_at": "zone-boundary point k = (0.5, 0, 0.5)", "distance_to_the_next_conduction_band_of_its_spin_eV": 0.17, "distance_to_the_conduction_bottom_of_the_other_spin_eV": 0.37, "hole_mass_mₑ": 12, "hole_masses_by_direction_mₑ": {"in the ab plane": 22, "along c": 6.5}, "hole_density_of_states_mass_mₑ": 12, "effective_density_of_valence_states_at_300_K_per_cm3": 1.1e+21, "valence_top_at": "near k = (0.34, −0.19, 1.5)", "distance_to_the_next_valence_band_of_its_spin_eV": 2.32, "distance_to_the_valence_top_of_the_other_spin_eV": 2.35}, "ground_state": {"method": "r²SCAN+U", "program": "dft", "energy_above_hull_meV_per_atom": 0, "magnetic_order": "ferromagnetic"}, "notes_on_the_results": {"notes": ["The remaining notes are on the crystal's structure and ground state.", "The lowest calculated mixture of competing phases rests on the fitted energy of W, with which that metal's compounds are usually off by 0.1 eV for each of its atoms, and seldom by over 0.3. Alloys and other metal-rich compounds of W are left out in r²SCAN+U, and one of them might lower the mixture."], "on_the_method": {"known_error": "We have no test on magnets or on bands as narrow as its electrons' and holes', whose masses depend strongly on the functional and the U, and whose real carriers often hop as small polarons."}}, "run_times": {"this_property": ["r²SCAN+U single point with band energies, 5 runs (10 atoms, 8×8×8 k-mesh, spin-polarised): from 37 s (bands at 1 k-point) to 87 s (bands at 280 k-points) on 16 vCPUs (Intel Xeon), summing to 5.0 min.", "BoltzTraP2, band interpolation and Boltzmann transport (10 atoms, 4 bands, 314 irreducible k-points): 9 s on 4 vCPUs (Intel Xeon).", "Together these used 80 vCPU-minutes."]}}